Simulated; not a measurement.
{"material": "amorphous Mg₀.₆Lu₀.₄O₁.₀₃N₀.₁₁ on Ge", "family": "amorphous insulators on silicon, germanium and other cubic channels", "design": {"channel": "Ge", "host": "Mg", "guest": "Lu", "share": 0.4, "nitrogen": 0.1}, "what": "one cell of amorphous Mg₀.₆Lu₀.₄O₁.₀₃N₀.₁₁", "formula": "Lu22Mg33N6O57", "method": "Quenched from the melt with the learned potential PET-MAD, which also gave the vibrations, and relaxed with its cell in r²SCAN (our DFT code). The gap with vibrations is from one snapshot, so its difference from the gap at rest is noisy. A gap is at Γ. It passes over one filled level for every 20 anions, and up to as many empty ones that are spread over fewer than ten atoms. The optical permittivity is from r²SCAN in VASP.", "check_against_measurements": {"summary": "This method failed its check, against internal photoemission from one group on 12 channels and photoemission from seven groups on silicon. Between channels, a change in the insulator's conduction edge over the channel's valence edge was 0.68 eV off (root mean square), where 0.5 was allowed and predicting no change gives 0.70. A change of insulator was 0.69 eV off for electrons, against 0.64, and 0.87 for holes, against 0.92. Without silica, both were about twice as far off as predicting no change. Against internal photoemission, the conduction edges of insulators other than silica lay 0.5 eV too low on silicon, on average, and 0.5 eV too high on germanium. Barriers for holes were 0.7 eV too high on average, and Al₂O₃'s and HfO₂'s on silicon 0.9 to 2.3 eV too high. Nine of the alloy channels weren't compared, SiGe among them. The channel's gap, which the barrier for electrons subtracts, is unchecked, as are the density, the permittivity and the bonds.", "properties": {}}, "caveats": ["By our own rule, a cell is partly crystallised if its cations' strongest Bragg peak is over half a perfect crystal's. Glassy ones have 0.15 to 0.4 of it, and some lie between.", "The hybrid's gaps of these glasses can miss those of real films by about 2 eV either way. Silica's is 9.9 eV against a measured 8.9 (Afanas'ev and Stesmans, 2000)."], "quench_ps": 14.1, "partly_crystallised": false, "density_g_cm3": 6.159, "optical_permittivity_zz": 3.55, "gap_ev": {"r2scan": 2.732, "hse06": 3.526, "dielectric_dependent_pbe0": 4.497, "dielectric_dependent_pbe0_with_vibrations": 4.343}, "cations": {"Lu": {"anions_around": 5.864, "median_bond_angstrom": 2.25}, "Mg": {"anions_around": 4.485, "median_bond_angstrom": 2.02}}, "largest_force_left_ev_angstrom": 0.048, "structure_from_learned_potential": {"lattice_angstrom": [[11.51, 0.0, 0.0], [0.0, 11.51, 0.0], [0.0, 0.0, 11.51]], "sites_fractional": [["O", 0.5652, 0.4579, 0.6068], ["Mg", 0.78, 0.843, 0.8037], ["O", 0.3013, 0.1788, 0.3782], ["O", 0.0068, 0.7684, 0.9664], ["O", 0.8041, 0.7579, 0.524], ["N", 0.0265, 0.8948, 0.2451], ["Lu", 0.1314, 0.0272, 0.1104], ["Lu", 0.4935, 0.8636, 0.5505], ["Mg", 0.7404, 0.0679, 0.0218], ["O", 0.4827, 0.2885, 0.832], ["O", 0.7209, 0.7949, 0.9561], ["Mg", 0.5238, 0.4425, 0.4318], ["Lu", 0.5444, 0.873, 0.8695], ["O", 0.653, 0.4831, 0.3091], ["Lu", 0.6731, 0.6608, 0.6394], ["Lu", 0.0326, 0.9909, 0.6448], ["Lu", 0.7091, 0.3837, 0.6874], ["Lu", 0.8895, 0.789, 0.3531], ["Lu", 0.9762, 0.3053, 0.2694], ["O", 0.4334, 0.8709, 0.3615], ["O", 0.5174, 0.7066, 0.2102], ["O", 0.5075, 0.8843, 0.0565], ["Lu", 0.6116, 0.9605, 0.2798], ["O", 0.8985, 0.9864, 0.0284], ["Lu", 0.5597, 0.4084, 0.9544], ["O", 0.3345, 0.531, 0.721], ["Mg", 0.7185, 0.6222, 0.9057], ["Mg", 0.8792, 0.0057, 0.198], ["Mg", 0.7928, 0.474, 0.4247], ["O", 0.1821, 0.0702, 0.7307], ["O", 0.8352, 0.6824, 0.7739], ["O", 0.163, 0.9462, 0.9483], ["Mg", 0.0406, 0.5726, 0.3622], ["O", 0.147, 0.5711, 0.9545], ["Mg", 0.6306, 0.7638, 0.1008], ["Lu", 0.0596, 0.0375, 0.377], ["O", 0.9607, 0.1671, 0.6836], ["O", 0.2054, 0.9785, 0.4831], ["O", 0.421, 0.9587, 0.6924], ["Mg", 0.2993, 0.0571, 0.6116], ["Mg", 0.4334, 0.231, 0.4765], ["Mg", 0.4167, 0.6301, 0.8363], ["N", 0.8367, 0.4934, 0.5943], ["O", 0.0476, 0.7106, 0.4511], ["O", 0.5404, 0.6881, 0.5194], ["N", 0.3995, 0.5463, 0.353], ["O", 0.282, 0.1682, 0.08], ["O", 0.2711, 0.727, 0.0969], ["Mg", 0.3471, 0.1998, 0.9082], ["Lu", 0.8791, 0.3686, 0.9737], ["Mg", 0.1835, 0.7656, 0.9583], ["O", 0.4228, 0.5292, 0.9744], ["O", 0.1122, 0.4205, 0.3646], ["O", 0.5302, 0.2847, 0.3584], ["O", 0.8165, 0.3026, 0.383], ["Mg", 0.402, 0.0243, 0.0731], ["N", 0.7063, 0.1928, 0.6602], ["Mg", 0.3747, 0.5715, 0.5447], ["Mg", 0.9814, 0.4325, 0.6722], ["Mg", 0.1005, 0.2276, 0.7651], ["Mg", 0.2189, 0.7024, 0.7021], ["O", 0.4145, 0.0455, 0.9004], ["Mg", 0.2817, 0.5645, 0.056], ["O", 0.8887, 0.5646, 0.018], ["Mg", 0.9755, 0.6293, 0.875], ["Lu", 0.8159, 0.1203, 0.7925], ["O", 0.9938, 0.3776, 0.8315], ["O", 0.9048, 0.95, 0.7718], ["O", 0.7183, 0.4461, 0.8632], ["O", 0.3073, 0.77, 0.8355], ["O", 0.3598, 0.3857, 0.5186], ["O", 0.6644, 0.0191, 0.8649], ["O", 0.5426, 0.3346, 0.1222], ["Mg", 0.7548, 0.9212, 0.5489], ["O", 0.0704, 0.5873, 0.7243], ["Lu", 0.5382, 0.1217, 0.7444], ["Mg", 0.4676, 0.7025, 0.3678], ["Lu", 0.7797, 0.5475, 0.1761], ["Mg", 0.0011, 0.9244, 0.9076], ["N", 0.7616, 0.8324, 0.2134], ["O", 0.7264, 0.0949, 0.1958], ["Lu", 0.5002, 0.5253, 0.1897], ["Mg", 0.1761, 0.8089, 0.5019], ["O", 0.1242, 0.6054, 0.2212], ["Lu", 0.8607, 0.1829, 0.5219], ["O", 0.2134, 0.2932, 0.8851], ["Lu", 0.189, 0.3079, 0.4849], ["O", 0.4051, 0.1876, 0.631], ["O", 0.1337, 0.3538, 0.6507], ["O", 0.7958, 0.21, 0.9479], ["Lu", 0.3969, 0.2509, 0.2201], ["Mg", 0.247, 0.4993, 0.2888], ["O", 0.0119, 0.133, 0.2151], ["Lu", 0.6814, 0.2754, 0.2489], ["O", 0.6549, 0.8574, 0.6812], ["N", 0.9093, 0.9971, 0.4836], ["Mg", 0.2844, 0.9516, 0.8232], ["O", 0.2741, 0.9437, 0.1868], ["O", 0.093, 0.8166, 0.6588], ["Mg", 0.394, 0.8125, 0.1661], ["O", 0.4709, 0.0789, 0.222], ["Mg", 0.1482, 0.7738, 0.2068], ["Mg", 0.4212, 0.3707, 0.679], ["Mg", 0.1913, 0.3152, 0.0543], ["O", 0.5742, 0.6788, 0.8082], ["Lu", 0.1825, 0.4591, 0.8078], ["O", 0.6214, 0.9724, 0.4605], ["Mg", 0.3384, 0.0096, 0.3318], ["Lu", 0.951, 0.6862, 0.6155], ["O", 0.0399, 0.3691, 0.099], ["O", 0.8176, 0.3696, 0.1593], ["O", 0.6412, 0.5762, 0.0595], ["Mg", 0.0448, 0.5406, 0.0884], ["O", 0.299, 0.415, 0.1504], ["O", 0.8807, 0.5883, 0.3248], ["O", 0.3088, 0.7286, 0.5587], ["O", 0.0331, 0.2117, 0.4399], ["Mg", 0.8662, 0.8156, 0.0611]]}, "structure_after_r2scan": {"lattice_angstrom": [[11.327, -0.05, -0.067], [-0.05, 11.492, -0.114], [-0.067, -0.114, 11.698]], "sites_fractional": [["O", 0.5734, 0.4629, 0.6102], ["Mg", 0.7739, 0.8453, 0.806], ["O", 0.2962, 0.1786, 0.3735], ["O", 0.0103, 0.7678, 0.9672], ["O", 0.8037, 0.7546, 0.526], ["N", 0.0255, 0.8952, 0.2495], ["Lu", 0.1206, 0.024, 0.1121], ["Lu", 0.4894, 0.8623, 0.5529], ["Mg", 0.746, 0.0649, 0.0202], ["O", 0.48, 0.2864, 0.8279], ["O", 0.7234, 0.7955, 0.9601], ["Mg", 0.5214, 0.4408, 0.4353], ["Lu", 0.5353, 0.8757, 0.8708], ["O", 0.65, 0.4837, 0.3109], ["Lu", 0.6715, 0.66, 0.6412], ["Lu", 0.0297, 0.9895, 0.6452], ["Lu", 0.718, 0.3869, 0.6898], ["Lu", 0.8891, 0.7907, 0.3573], ["Lu", 0.9751, 0.3069, 0.2702], ["O", 0.4335, 0.8686, 0.3567], ["O", 0.5177, 0.7014, 0.2075], ["O", 0.5036, 0.8819, 0.0559], ["Lu", 0.6116, 0.9591, 0.2811], ["O", 0.9086, 0.9856, 0.0343], ["Lu", 0.5571, 0.409, 0.9547], ["O", 0.3334, 0.5383, 0.7074], ["Mg", 0.7192, 0.6236, 0.9074], ["Mg", 0.8766, 0.0016, 0.2026], ["Mg", 0.7922, 0.4738, 0.4254], ["O", 0.182, 0.0709, 0.7332], ["O", 0.8356, 0.684, 0.7749], ["O", 0.1661, 0.9473, 0.95], ["Mg", 0.0388, 0.575, 0.3642], ["O", 0.1439, 0.568, 0.9552], ["Mg", 0.6286, 0.7632, 0.0987], ["Lu", 0.0611, 0.0395, 0.3792], ["O", 0.961, 0.1675, 0.6795], ["O", 0.2061, 0.9798, 0.4865], ["O", 0.4202, 0.9589, 0.6962], ["Mg", 0.2987, 0.056, 0.6153], ["Mg", 0.4353, 0.2264, 0.4718], ["Mg", 0.4194, 0.6297, 0.8258], ["N", 0.8456, 0.4928, 0.5927], ["O", 0.0472, 0.7108, 0.4571], ["O", 0.5402, 0.6876, 0.5187], ["N", 0.3972, 0.5479, 0.357], ["O", 0.2776, 0.1682, 0.0809], ["O", 0.2728, 0.7225, 0.0962], ["Mg", 0.3465, 0.1994, 0.9111], ["Lu", 0.8795, 0.3709, 0.9745], ["Mg", 0.1884, 0.7673, 0.959], ["O", 0.4038, 0.5117, 0.9405], ["O", 0.1132, 0.4231, 0.3637], ["O", 0.5302, 0.2847, 0.355], ["O", 0.8137, 0.3013, 0.3804], ["Mg", 0.3948, 0.0208, 0.0728], ["N", 0.7057, 0.1964, 0.662], ["Mg", 0.3759, 0.5799, 0.5409], ["Mg", 0.9902, 0.431, 0.673], ["Mg", 0.1019, 0.229, 0.7645], ["Mg", 0.2224, 0.7032, 0.7019], ["O", 0.4147, 0.0451, 0.9038], ["Mg", 0.2879, 0.5632, 0.047], ["O", 0.8853, 0.5683, 0.0208], ["Mg", 0.9781, 0.6268, 0.8756], ["Lu", 0.8175, 0.1245, 0.7917], ["O", 0.9899, 0.3757, 0.8298], ["O", 0.9036, 0.9524, 0.7738], ["O", 0.719, 0.4461, 0.8652], ["O", 0.3133, 0.772, 0.8375], ["O", 0.368, 0.3829, 0.5161], ["O", 0.667, 0.0157, 0.8626], ["O", 0.5386, 0.3304, 0.1189], ["Mg", 0.7531, 0.9177, 0.5501], ["O", 0.0753, 0.5858, 0.7277], ["Lu", 0.5385, 0.1236, 0.7432], ["Mg", 0.4765, 0.7026, 0.3652], ["Lu", 0.7755, 0.5492, 0.1766], ["Mg", 0.0022, 0.9216, 0.9061], ["N", 0.7606, 0.8337, 0.2154], ["O", 0.7253, 0.0932, 0.1928], ["Lu", 0.4975, 0.5176, 0.2004], ["Mg", 0.1765, 0.8115, 0.5068], ["O", 0.1192, 0.6122, 0.2258], ["Lu", 0.8575, 0.1816, 0.5202], ["O", 0.212, 0.294, 0.8881], ["Lu", 0.1906, 0.3119, 0.4836], ["O", 0.4095, 0.1838, 0.6234], ["O", 0.1449, 0.3523, 0.6536], ["O", 0.7986, 0.2086, 0.9498], ["Lu", 0.3931, 0.247, 0.2191], ["Mg", 0.2436, 0.5055, 0.284], ["O", 0.0102, 0.1349, 0.2194], ["Lu", 0.6802, 0.2725, 0.2436], ["O", 0.6512, 0.8559, 0.6778], ["N", 0.909, 0.9946, 0.4839], ["Mg", 0.2815, 0.9535, 0.823], ["O", 0.269, 0.9396, 0.1858], ["O", 0.0949, 0.8173, 0.6631], ["Mg", 0.395, 0.8112, 0.1689], ["O", 0.4682, 0.0766, 0.2214], ["Mg", 0.1509, 0.7783, 0.2059], ["Mg", 0.4257, 0.3732, 0.6742], ["Mg", 0.1901, 0.3177, 0.0535], ["O", 0.5769, 0.6816, 0.8083], ["Lu", 0.1954, 0.461, 0.811], ["O", 0.6208, 0.9725, 0.46], ["Mg", 0.3372, 0.0077, 0.3291], ["Lu", 0.9505, 0.681, 0.6181], ["O", 0.0394, 0.3729, 0.1018], ["O", 0.8152, 0.3718, 0.1592], ["O", 0.6318, 0.5706, 0.0569], ["Mg", 0.0452, 0.5455, 0.0903], ["O", 0.3038, 0.4219, 0.1485], ["O", 0.8764, 0.5891, 0.3262], ["O", 0.3149, 0.7399, 0.5634], ["O", 0.031, 0.2152, 0.4418], ["Mg", 0.8703, 0.8129, 0.0639]]}, "run_times": ["r²SCAN and HSE06 on the channel's crystal in our DFT code (8 atoms): 44 s on 16 vCPUs (Intel Xeon).", "melt, quench and vibrations of the glass with PET-MAD, 6 runs (118 atoms): 1,874 to 3,359 s each on 4 vCPUs (AMD EPYC, Intel Xeon).", "r²SCAN relaxation of the glass in our DFT code, 6 runs (118 atoms): 185 to 870 s each on 16 vCPUs (AMD EPYC, Intel Xeon).", "levels of the glass in our DFT code, once with HSE06 and twice with dielectric-dependent PBE0, 6 runs (118 atoms): 615 to 1,138 s each on 16 vCPUs (AMD EPYC, Intel Xeon).", "melt and quench of the insulator on the channel with PET-MAD, 10 runs (247 atoms): 731 to 3,007 s each on 16 vCPUs (AMD EPYC, Intel Xeon).", "r²SCAN relaxation of the stack in our DFT code, 10 runs (247 atoms): 397 to 1,429 s each on 16 vCPUs (AMD EPYC, Intel Xeon)."]}